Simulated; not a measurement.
{"formula": "Zr3Ir2Sn3", "space_group": "P-62m", "property": "Mössbauer parameters", "of": {"nucleus": "193Ir"}, "method": {"name": "r²SCAN", "program": "dft", "known_error": "These runs use's own PAW data, which differ from the ground state's."}, "notes": ["Spin–orbit coupling is left out, which can move the gradients at and beside Ir and Sn. In our tests it moved some heavy elements' by next to nothing, and Bi's in Bi₂Se₃ by over half."], "structure": {"cell": {"a": 7.592, "c": 3.243}, "sites": [["Zr", "3f", 0.3924, 0, 0], ["Ir", "2d", "1/3", "2/3", 0.5], ["Sn", "3g", 0.7468, 0, 0.5]], "relaxed_in": "r²SCAN", "starting_structure": "a calculated one from the Alexandria database"}, "values": {"sites": {"Ir": {"isomer_shift_mm_per_s": 0.78, "quadrupole_splitting_mm_per_s": 2.59, "Vzz_1e21_V_per_m2": 16.8, "asymmetry": 0, "Vzz_axis": "along c"}}}, "ground_state": {"method": "r²SCAN", "program": "dft", "energy_above_hull_meV_per_atom": 94, "magnetic_order": "none"}, "notes_on_the_results": {"notes": ["The parameters are for atoms at rest. Velocities are for the γ ray of 73 keV. The splitting has the sign of eQVzz, for the ground level's tabulated quadrupole moment Q of +751 mb (Stone, IAEA, INDC(NDS)-0833, 2021).", "By Löwdin's projections in the DFT code, Ir's d orbitals hold 8.05 electrons, and dxy + dx²−y² − (dxz + dyz)/2 − dz² is +0.07, with z along the axis of Vzz. These counts move charge from anions to cations, so they compare only between sites with like neighbours, and to about 0.03 electron. A positive imbalance makes Vzz more positive, but uneven p orbitals, which aren't counted, often outweigh it.", "The isomer shift is against Ir metal, from the density at the nucleus by a straight line that is fitted to the measured shifts of 7 sites. So few sites make the known error itself unsure, and five of them are complex ions, which we calculated in salts of our own choice."]}, "run_times": {"this_property": ["r²SCAN single point with electric field gradients (8 atoms, 3,025 k-points): 1.8 min on 4 vCPUs (Intel Xeon).", "r²SCAN single point with electric field gradients on a coarser k-mesh as a check (8 atoms, 1,620 k-points): 35 s on 4 vCPUs (Intel Xeon).", "r²SCAN single point (8 atoms, 735 k-points): 48 s on 4 vCPUs (Intel Xeon).", "Together these used 13 vCPU-minutes."]}}